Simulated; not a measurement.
{"formula": "YNi4Au", "space_group": "F-43m", "property": "orbital make-up of the electronic states", "method": {"name": "r²SCAN, with Löwdin's projections of the states", "program": "our DFT code", "known_error": "In our tests on 61 crystals, our DFT code and VASP agreed within 0.05 eV on a centre and 1 point on a share nine times in ten, but another choice of orbitals often changes a share by 10 to 60% of itself, and typically moves a centre by 0.1 eV, or by 0.3 for an early metal's d and 0.7 for a metal's p."}, "notes": ["Our DFT code projects the states on free atoms' orbitals, made orthogonal by Löwdin's method, and our own script averages over energy, so counts and shares are approximate.", "A shell's centre is the mean energy of the middle 80% of its filled states, over all its element's atoms, and its marks are the means around their 10% and 90% points. Its count includes its share of the bonds, so a formally empty shell has one too.", "Energies are from the Fermi level, and states are counted down to −12 eV, or −17 for Y 4d. A shell may have gaps between its marks, so its centre is a mean and needn't be a level. Weight in a distant band can pull a mark far out, and the centre too.", "Densities of states are of both spins, and are converged to about 5%, except beside narrow peaks and in dips. Those at the Fermi level are averaged over about 0.1 eV, so beside a steep edge they take in its tail.", "The rest of the states lies in shells that aren't named, such as most elements' outer s, or in no orbital, as between the atoms. Most metals' empty p shells aren't projected on, so their neighbours' counts and shares take in part of that weight.", "The d shell of Y is wide enough to take in part of the neighbours' states, so its weight in the filled states and at the Fermi level can be too high.", "These states are calculated without spin–orbit coupling, which would split Au 5d."], "caution": "The crystal's structure or ground state is in some doubt; see the notes after the results.", "values": {"filled_shells": {"Y 4d": {"electrons_per_atom": 2.5, "centre_eV": -2.71, "lower_mark_eV": -5.5, "upper_mark_eV": -0.5}, "Ni 3d": {"electrons_per_atom": 8.9, "centre_eV": -1.58, "lower_mark_eV": -3.2, "upper_mark_eV": -0.4}, "Au 5d": {"electrons_per_atom": 9.6, "centre_eV": -4.66, "lower_mark_eV": -5.4, "upper_mark_eV": -2.2}}, "states_at_the_fermi_level_per_eV_per_atom": 0.83, "mean_states_per_eV_per_atom_in_ranges_from_the_fermi_level": {"−1.5 to 0 eV": 2.19, "−0.3 to 0 eV": 1.38, "0 to 0.3 eV": 0.49, "0 to 1.5 eV": 0.47}, "shares_at_the_fermi_level_percent": {"Ni 3d": 78, "Y 4d": 9, "Au 5d": 2, "the rest": 11}, "states_at_the_fermi_level_per_eV_per_atom_of_its_element": {"Y 4d": 0.46, "Ni 3d": 0.98, "Au 5d": 0.084}}, "structure": {"cell": {"a": 6.924}, "sites": [["Y", "4a", 0, 0, 0], ["Ni", "16e", 0.624, 0.624, 0.624], ["Au", "4c", 0.25, 0.25, 0.25]], "relaxed_in": "r²SCAN", "starting_structure": "a calculated one, made by putting other elements into a structure from the Materials Project or the Crystallography Open Database and relaxing it with the learned potential PET-OMat"}, "ground_state": {"method": "r²SCAN", "program": "our DFT code", "energy_above_hull_meV_per_atom": 32, "magnetic_order": "ferromagnetic"}, "notes_on_the_results": {"notes": ["Within 1.5 eV of the Fermi level the density of states, per eV and atom and averaged over about 0.1 eV, is highest (3.68) at −0.85 eV. It stays above half of that from −1.38 to −0.28 eV. Within 1.5 eV of the Fermi level it is lowest (0.41) at +0.40 eV.", "The remaining notes are on the crystal's structure and ground state.", "DFT often gives a metal weak moments that the real one lacks, so this one's may not be real."]}, "run_times": {"this_property": ["Our DFT code, r²SCAN single point with density of states (6 atoms, 9×9×9 k-mesh, 17×17×17 k-mesh for the density of states, spin-polarised): 2.2 min on 4 vCPUs (Intel Xeon)."]}}